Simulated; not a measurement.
{"formula": "SrLa2O4", "space_group": "Fd-3m", "property": "point defect", "of": {"defect": "Zr on La's site"}, "method": {"name": "HSE06 supercell at one k-point, with the atoms held where r²SCAN left them after a search in PBEsol, and corrected for its size", "program": "VASP 6.6.1, with our DFT code for the band gap and the permittivities, and pydefect 0.10.1 for the correction"}, "notes": ["Charges from +1 to −1 were calculated, in a supercell of 56 atoms whose images lie 10.3 Å apart. There, at one mean-value k-point, away from Γ, VASP relaxed nine defect structures with PBEsol, and then, with r²SCAN, the best at each charge that the defect held. A relaxation stops, often at its first step in the second functional, once it is predicted to gain under 4 meV more in the first or 8 meV in the second, and that gain is counted. One that runs out of steps may have up to 50 meV left. The size correction (after Kumagai and Oba) uses a static permittivity of 16.8.", "Only the nearest neighbours are listed, so longer bonds may be left out.", "The remaining notes are on the crystal's structure and ground state.", "The gap in r²SCAN is typically 20 to 30% too narrow, by our tests."], "caution": "Some of these results are doubtful; see the notes after them.", "values": {"host_band_gap_eV": 5.14, "stable_charges": null, "transition_levels": [{"charges": "+1/0", "above_valence_band_eV": null, "below_conduction_band_eV": null}]}, "structure": {"origin_choice": 2, "cell": {"a": 10.321}, "sites": [["Sr", "8a", 0.125, 0.125, 0.125], ["La", "16d", 0.5, 0.5, 0.5], ["O", "32e", 0.264, 0.264, 0.264]], "relaxed_in": "r²SCAN", "starting_structure": "a calculated one from the Materials Project"}, "ground_state": {"method": "r²SCAN", "program": "our DFT code", "energy_above_hull_meV_per_atom": 72, "magnetic_order": "none"}, "notes_on_the_results": {"notes": ["VASP then ran HSE06 on two of the defect's structures and on the perfect cell, with the atoms held. Those are the states that were stable in r²SCAN or might become so, with any other spin that lay lowest in PBEsol but that neither of the two could hold, and the hybrid hasn't tested any other charge. The valence-band top is the perfect cell's highest level, moved by r²SCAN's step from its k-point to the true top, and the gap of 5.1 eV is HSE06's by our DFT code.", "The study in r²SCAN has these doubts. At a charge of 0 the electron settles on La, whose empty 4f levels r²SCAN puts too low, so that charge's energy and levels aren't settled. The hybrid ran only on its structures, so a level beside a charge of 0 isn't settled here either.", "As the Fermi level rises through the gap, the defect's charge seems to go from +1 to 0. (+1/0) isn't settled: at a charge of 0, the study in r²SCAN, with self-interaction taken out, traps its electron, and the hybrid binds it less than that study does, and by under 0.6 eV if at all, on a structure from that study. It isn't known whether the defect can turn negative.", "Counting from the valence-band top, the study from r²SCAN's energies, in the same gap, has (+1/0) at 4.65 eV. That study's energy at a charge of 0 isn't plain r²SCAN's, whose self-interaction tends to spread a carrier. The trapped electron's energy is taken from its orbital, as calculated in the same structure without that carrier. Not all of that study's levels are settled.", "At a charge of +1, it has 6 O at 2.16 Å, where La had 6 O at 2.44 Å.", "With self-interaction taken out, the study in r²SCAN traps an electron 0.49 eV from the conduction-band bottom, at a charge of 0. Methods can differ by half an eV or more on such a carrier, even on one structure.", "Where Zr has a partly filled d or f shell, its levels are less sure, since its structures and spins come from semilocal functionals, and a hybrid too can misplace such a shell. Much of the conduction-band bottom lies on La, whose 4f levels r²SCAN misplaces, so the defect's levels are less sure than usual. At a charge of −1 the extra electrons spread widely from each of the search's usual starting structures that settled in PBEsol, whose conduction band lies too low. So three distorted starting structures were relaxed again at a k-point where that band lies 0.56 eV higher. None gave a settled structure with those electrons localised in the gap. A DX centre isn't ruled out.", "These further numbers aren't settled. A state at a charge of 0 isn't counted, since a carrier is bound less than in r²SCAN with its self-interaction taken out. If it is counted, then by HSE06's own states, at +1 and 0, (+1/0) lies 0.12 eV below the conduction-band bottom.", "No starting structure put a second electron into the first one's distortion, so a state with two may lie lower than any here, which would deepen its level or add one.", "HSE06 often makes so wide a gap too narrow, by a few tenths of an eV or, in the widest, by over 2 eV, so levels may lie further from one edge or both than is given, and one just inside the true gap may be missed.", "The remaining notes are on the crystal's structure and ground state.", "Another structure of this formula, one from the Materials Project in space group Pnma, lies 30 meV per atom below the crystal."], "on_the_method": {"known_error": "Twenty donors' levels were 0.13 eV from measured ones on average, but the eight deeper than 0.1 eV were 0.3 off and the worst 1.2."}}, "run_times": {"this_property": ["Our DFT code, r²SCAN single point (14 atoms, 4×4×4 k-mesh): 8 s on 4 vCPUs (AMD EPYC).", "Our DFT code, HSE06 single point with band energies (14 atoms, 3×3×3 k-mesh, bands at 2 k-points): 36 s on 16 vCPUs (AMD EPYC).", "Our DFT code, r²SCAN single point with band energies (14 atoms, 4×4×4 k-mesh, bands at 4 k-points): 10 s on 4 vCPUs (AMD EPYC).", "Our DFT code, r²SCAN DFPT Γ-point phonons, permittivity and Born charges with their ground state (14 atoms, 4×4×4 k-mesh, further k-points of its own for the field's response): 31 s on 16 vCPUs (AMD EPYC).", "pydefect, finite-size charge corrections, 15 runs: 2 to 4 s each on 4 vCPUs (AMD EPYC), summing to 43 s.", "Its runs, timed or not, include those on the perfect crystal, and the semilocal search for the defect's structures."]}}